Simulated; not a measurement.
{"formula": "Ga8BiAs7", "space_group": "F-43m", "property": "surface energy and band edges", "of": {"face": "(1 1 0)", "terminations": ["half a plane of Ga, with Ga2As4 at 0.10 Å beneath it as cut", "half a plane of Ga, with Ga4BiAs3 at 1.93 Å beneath it as cut"]}, "method": {"name": "r²SCAN on a slab", "program": "dft", "known_error": "We haven't tested such a face's values against measurement."}, "notes": ["The surface stress is rough: in our test on one face of a metal, it went from 0.8 to 1.9 N/m with the mesh and the thickness.", "The cut leaves half of one plane on each side, and a face that ends in a whole plane can have very different values.", "The cut breaks 8.0 Ga–As (2.45 to 2.49 Å) and 1.6 Ga–Bi (2.61 Å) bonds per nm², for the two new faces together.", "The slab's two sides differ, so its energy and stress are their means, and any pair of numbers is in the order of the terminations.", "The slab is bare and stoichiometric. A learned potential (PET-OMat) chose its cut and starting positions, from which r²SCAN relaxed it, with its middle held. A reconstruction may have been missed.", "The remaining notes are on the crystal's structure and ground state.", "Without spin–orbit coupling, the gap in r²SCAN of a compound of Pb, Bi or Po can be far wider than the real one, as it is in PbTe and Bi₂Te₃.", "With spin–orbit coupling a gap in r²SCAN is usually too narrow, so it needn't be nearer the real one than the gap without."], "caution": "Some of these results are doubtful; see the notes after them.", "structure": {"cell": {"a": 11.507}, "sites": [["Ga", "16e", 0.1312, 0.1312, 0.1312], ["Ga", "16e", 0.6246, 0.6246, 0.6246], ["Bi", "4a", 0, 0, 0], ["As", "4b", 0.5, 0.5, 0.5], ["As", "24g", 0.0001, 0.25, 0.25]], "relaxed_in": "r²SCAN", "starting_structure": "an ordered model of a disordered alloy, made by putting other elements into a structure from the Materials Project or the Crystallography Open Database and relaxing it with the learned potential PET-OMat", "slab": {"atoms": 160, "thickness_A": 20.3, "surface_cell": {"a": 11.51, "b": 16.27, "gamma": 90.0}}}, "values": {"mean_surface_energy_J_per_m2": 0.69, "ionisation_energy_eV": null, "electron_affinity_eV": null, "mean_tensile_surface_stress_averaged_over_directions_N_per_m": 1.0, "outer_atoms_move_out_from_slab_middle_A": [{"Ga": -0.38}, {"Ga": -0.98}]}, "ground_state": {"method": "r²SCAN", "program": "dft", "energy_above_hull_meV_per_atom": 37, "magnetic_order": "none"}, "notes_on_the_results": {"notes": ["Once relaxed, the slab seems to have an electric field inside, which tilts its levels from one face to the other. So its levels are unreliable, and aren't given as values.", "Relaxing forms new Ga–Ga bonds of 2.65 Å.", "It moves Ga atoms by up to 1.7 Å, so the values are of a face that has rearranged, and may no longer end as it was cut.", "The slab has next to no gap, because its faces have states of their own or charge passes between them. Moments or a larger reconstruction could open a gap and lower the energy.", "The surface stress isn't converged with thickness: a thinner slab gives 0.8 N/m.", "The values leave out spin–orbit coupling, which takes the crystal's gap from 0.22 to 0.00 eV, and can move both band edges. If it inverts the bands, the real face may have states that cross the gap.", "Another cut of this face gives 0.6 J/m², as the mean of its two sides."]}, "run_times": {"this_property": ["The learned potential PET-OMat, first guess at the structure, which DFT may not use (16 atoms): 13 s on 4 vCPUs (AMD EPYC).", "The learned potential PET-OMat, screening and relaxations of candidate slabs, 5 runs (at most 128 atoms): from 93 s (1 face) to 4.1 min (7 faces) on 16 vCPUs (AMD EPYC), summing to 12 min.", "r²SCAN single point, 35 runs: from 17 s (48 atoms, 4 k-points, cell with vacuum) to 8.8 min (96 atoms, 28 k-points, cell with vacuum) on 16 vCPUs (AMD EPYC), summing to 95 min.", "r²SCAN single point, 4 runs: from 47 s (16 atoms, 108 k-points) to 86 s (32 atoms, 40 k-points) on 4 vCPUs (AMD EPYC), summing to 4.0 min.", "r²SCAN single point, 3 runs (160 atoms, cell with vacuum): from 13 min (16 k-points) to 21 min (20 k-points) on 32 vCPUs (Intel Xeon), summing to 47 min.", "r²SCAN relaxation in a fixed cell, 6 runs (cell with vacuum): from 51 s (48 atoms, 6 k-points, 4 steps) to 9.3 min (160 atoms, 4 k-points, 9 steps) on 16 vCPUs (AMD EPYC), summing to 23 min.", "r²SCAN relaxation in a fixed cell (160 atoms, 12 k-points, cell with vacuum, 2 steps): 8.2 min on 32 vCPUs (AMD EPYC).", "r²SCAN single point with band energies, 2 runs (cell with vacuum): 3.1 min (80 atoms, 12 k-points, bands at 14 k-points) and 6.9 min (96 atoms, 8 k-points, bands at 17 k-points) on 16 vCPUs (AMD EPYC).", "r²SCAN single point with band energies (16 atoms, 4×4×4 k-mesh, bands at 1 k-point): 13 s on 4 vCPUs (AMD EPYC).", "r²SCAN single point with band energies (160 atoms, 20 k-points, bands at 14 k-points, cell with vacuum): 26 min on 32 vCPUs (Intel Xeon).", "HSE06 single point (16 atoms, 4×4×4 k-mesh): 36 s on 16 vCPUs (AMD EPYC).", "HSE06 single point with band energies (16 atoms, 4×4×4 k-mesh, bands at 2 k-points): 73 s on 16 vCPUs (AMD EPYC).", "HSE06 single point, 2 runs (cell with vacuum): 44 min (48 atoms, 4 k-points) and 89 min (64 atoms, 2 k-points) on 16 vCPUs (AMD EPYC).", "Together these used 117 vCPU-hours.", "These runs were for 10 cuts of its faces together."]}}